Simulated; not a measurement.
{"formula": "Cs5U2F12", "space_group": "C2/m", "property": "relaxed structure and formation energy", "method": {"name": "r²SCAN+U (U = 1 eV on uranium)", "program": "dft", "known_error": "On oxides and halides of Ce and uranium in our tests, it missed measured formation enthalpies by 0.04 eV per atom on average."}, "notes": ["A learned potential took the relaxation's first steps, and DFT finished it. No distortion of lower symmetry was looked for, except any that an order of spins or orbitals brings, so the crystal may be unstable against one.", "The values with spin–orbit coupling rest on a further run, with no atom moved and the spins started along c. All the others leave it out.", "The hull is built from a list of measured and predicted phases of these elements, in the same method. Most of those were relaxed by a learned potential and then loosely by DFT, which in a few left the potential's cell as it was.", "The energies of the metals with a U, and of O₂, F₂ and Cl₂, each have a shift that is fitted to measured formation enthalpies.", "In our tests on fluorides of Cr and Co, the method favoured the metal's higher valence by about 0.2 eV per metal atom, which bears on the energy above the hull.", "A label such as Cs1 counts that element's sites, in the structure's order.", "The formation energy is relative to bcc Cs, uranium's fitted energy and F₂'s fitted energy.", "Our list of phases has no other structure of this formula, so none was compared.", "The moments on uranium are the spins alone, without the orbital moment, which opposes the spin and is usually as large or larger. The real moments on uranium, and their order, may be quite different, or they may vanish.", "Uranium has no stable isotope, so this crystal is radioactive.", "The formation energy isn't corrected for spin–orbit coupling.", "r²SCAN+U can choose the wrong magnetic order, or give one to a crystal that really has none."], "caution": "Some of these results are doubtful; see the notes after them.", "values": {"formation_energy_eV_per_atom": -3.472, "energy_above_hull_meV_per_atom": 19, "band_gap_eV": 0.0, "states_at_fermi_level_per_eV_per_atom": 0.59, "unenhanced_sommerfeld_coefficient_mJ_per_K2_per_mol_of_atoms": 1.39, "density_g_per_cm3": 5.37, "volume_Å3_per_atom": 22.29, "magnetic_order": "ferromagnetic", "kind_of_order_is_decided_in_this_method": false, "net_moment_μB_per_formula_unit": 5.0, "band_gap_with_spin_orbit_eV": 0.0, "states_at_fermi_level_with_spin_orbit_per_eV_per_atom": 0.59, "dimensions_of_bonding": 3, "is_polar": false, "nearest_neighbours_Å": {"U–F": 2.29, "Cs–F": 2.78}, "neighbours": {"Cs1": "6 F (2 at 2.78 and 4 at 3.18 Å, the nearest two 180° apart)", "Cs2": "10 F at 2.84 to 3.46 Å", "Cs3": "9 F (7 at 2.83 to 3.28 and 2 at 3.79 Å) and 1 Cs at 3.70 Å", "U": "8 F at 2.29 to 2.43 Å", "F1 and F2": "2 U at 2.42 to 2.43 Å (117° apart) and 2 Cs at 2.78 to 2.97 Å", "F3": "1 U at 2.33 Å and 5 Cs at 3.14 to 3.46 Å", "F4": "1 U at 2.29 Å and 4 Cs (3 at 3.02 to 3.21 and 1 at 3.79 Å)"}, "lowest_mixture_of_other_formulas": [{"formula": "Cs2UF6", "space_group": "Cmcm", "share_of_atoms": 0.474, "formation_energy_eV_per_atom": -3.644, "structure_is_by_analogy": true}, {"formula": "CsUF4", "space_group": "Pnma", "share_of_atoms": 0.316, "formation_energy_eV_per_atom": -3.676, "structure_is_from": "our own calculations"}, {"formula": "CsF", "space_group": "Fm-3m", "share_of_atoms": 0.21, "formation_energy_eV_per_atom": -2.867, "structure_is_from": "the Materials Project"}], "energy_above_that_mixture_meV_per_atom": 19}, "structure": {"cell": {"a": 14.262, "b": 8.27, "c": 8.012, "beta": 116.35}, "sites": [["Cs", "2a", 0, 0, 0], ["Cs", "4i", 0.2445, 0, 0.4577], ["Cs", "4i", 0.3543, 0, 0.9716], ["U", "4h", 0, 0.2493, 0.5], ["F", "4i", 0.0176, 0, 0.3595], ["F", "4i", 0.4122, 0, 0.3585], ["F", "8j", 0.0581, 0.3014, 0.2749], ["F", "8j", 0.1728, 0.2003, 0.6943]], "relaxed_in": "r²SCAN+U (U = 1 eV on uranium)", "before_relaxation": {"source": "a calculated one from the Alexandria database", "space_group": "C2/m", "cell": {"a": 14.402, "b": 8.373, "c": 7.533, "beta": 106.26}, "sites": [["Cs", "2a", 0, 0, 0], ["Cs", "4i", 0.2459, 0, 0.4404], ["Cs", "4i", 0.3295, 0, 0.9594], ["U", "4h", 0, 0.2508, 0.5], ["F", "4i", 0.0431, 0, 0.3803], ["F", "4i", 0.4321, 0, 0.3501], ["F", "8j", 0.0961, 0.2965, 0.3034], ["F", "8j", 0.1427, 0.1996, 0.7262]]}}, "notes_on_the_results": {"notes": ["The states at the Fermi level are averaged over about 0.1 eV. Its bands overlap so little that this average may be what gives it most of them, so they and the Sommerfeld coefficient are only rough.", "The crystal's relaxation moved far from the starting structure.", "Through its 8 F, U shares edges with 2 U. That count leaves out Cs.", "The magnetic order is undecided, since the lowest states are too close to rank with confidence.", "Occupations of the f shells' natural orbitals, out of 1 for each spin, with U = 1 eV on uranium: U, majority 1.00, 0.99, 0.53, 0.06, 0.04, 0.03 × 2 and minority 0.05, 0.04 × 2, 0.03 × 2, 0.02, 0.01. These 5f orbitals are found without spin–orbit coupling, which would mix them, so the real states are combinations of them.", "The electrons with a U may settle in several states, and this is the lowest that a search found in this cell.", "Any gap is under 0.05 eV, as the valence and conduction bands touch or nearly do.", "The crystal comes out as a metal with its U, which suits insulators: a U favours moments, and an order of charges or orbitals that would open a gap can be missed."]}, "run_times": {"relaxation_and_ground_state": ["The learned potential PET-OMat, first guess at the structure, which DFT may not use (19 atoms): 14 s on 4 vCPUs (AMD EPYC).", "r²SCAN+U single point, 5 runs (19 atoms): from 27 s (16 k-points, spin-polarised, light settings) to 85 s (24 k-points, spin-polarised) on 4 vCPUs (Intel Xeon), summing to 4.6 min.", "r²SCAN+U single point, 22 runs (spin-polarised): from 37 s (19 atoms, 4×4×4 k-mesh, light settings) to 5.7 min (38 atoms, 108 k-points) on 16 vCPUs (Intel Xeon), summing to 41 min.", "r²SCAN+U search for the lowest filling of the orbitals, 2 runs (19 atoms, 6 k-points, spin-polarised, light settings): 34 s to 2.0 min each on 4 vCPUs (Intel Xeon).", "r²SCAN+U relaxation, 4 runs (spin-polarised): from 2.1 min (19 atoms, 96 k-points, 2 steps) to 37 min (38 atoms, 63 k-points, 18 steps) on 16 vCPUs (Intel Xeon), summing to 61 min.", "r²SCAN+U single point with band energies, 2 runs (19 atoms, 216 k-points, spin-polarised): 2.9 min (bands at 150 k-points) and 3.3 min (bands at 5 k-points) on 16 vCPUs (Intel Xeon).", "r²SCAN+U single point with density of states (19 atoms, 48 k-points, 384-point k-mesh for the density of states, spin-polarised): 2.3 min on 16 vCPUs (Intel Xeon).", "r²SCAN+U+SOC single point with density of states (19 atoms, 48 k-points, 384-point k-mesh for the density of states): 12 min on 16 vCPUs (Intel Xeon).", "Together these used 33 vCPU-hours."]}}